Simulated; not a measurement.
{"material": "amorphous Ge₂₁Si₁₈S₆₁", "nominal_atomic_percent": {"Ge": 21.0, "S": 61.0, "Si": 18.0}, "how_its_cells_were_made": "A learned potential (a NEP) cooled 6 melts of about 100 atoms (starting temperature 1200 K) at 0.7 K/ps, under 0.3 GPa, and another, PET-MAD, annealed them. VASP, in r²SCAN+rVV10 without spin, then relaxed each glass's atoms and volume at 0 K. The melts were cooled under a load, which was chosen to bring six trial glasses near their measured densities. So fast a quench leaves more disorder than a real glass has, and the composition may really crystallise or unmix.", "cell": "Number 3 of 6. One cell's values scatter about the glass's.", "atoms_in_the_cell": {"Ge": 21, "S": 61, "Si": 18}, "structure": {"method": "A learned potential's quench, last relaxed in r²SCAN+rVV10 by our DFT code.", "cubic_cell_side_angstrom": 13.877, "positions_angstrom": {"Ge": [[7.33, 6.11, 4.46], [4.75, 0.98, 1.53], [9.81, 2.83, 0.17], [3.71, 3.15, 8.93], [3.19, 1.2, 10.4], [13.08, 5.02, 2.66], [8.77, 8.18, 4.11], [10.23, 12.39, 7.18], [6.94, 2.26, 1.56], [7.4, 4.99, 13.23], [3.18, 0.17, 13.6], [10.68, 6.08, 12.57], [10.57, 12.46, 10.32], [11.35, 2.06, 4.53], [8.44, 3.92, 5.22], [0.87, 0.52, 10.99], [7.84, 1.76, 3.89], [7.38, 13.78, 8.21], [13.76, 1.14, 13.21], [9.68, 2.47, 8.87], [2.25, 11.94, 9.01]], "S": [[11.44, 11.39, 3.27], [11.65, 6.96, 7.46], [4.6, 10.68, 12.46], [10.1, 0.34, 11.63], [3.02, 7.56, 3.87], [9.3, 4.15, 12.01], [5.82, 5.59, 2.9], [13.54, 1.83, 9.6], [9.89, 1.02, 3.27], [8.94, 8.91, 6.24], [4.13, 12.29, 5.4], [13.29, 2.27, 3.37], [5.88, 12.98, 2.23], [0.8, 12.21, 10.69], [8.74, 11.84, 9.16], [8.11, 10.07, 12.5], [10.04, 7.49, 10.74], [8.22, 4.19, 1.54], [11.98, 12.65, 8.68], [10.69, 4.07, 5.24], [7.53, 1.8, 9.85], [2.17, 4.51, 8.05], [1.9, 3.94, 11.51], [8.7, 6.97, 13.77], [6.43, 7.68, 11.15], [8.15, 9.86, 2.72], [9.22, 12.39, 0.77], [0.87, 12.98, 3.96], [9.32, 0.85, 7.18], [1.29, 7.72, 7.18], [0.2, 8.98, 2.91], [8.23, 4.19, 7.61], [3.12, 4.47, 4.79], [3.28, 10.74, 1.94], [13.22, 5.27, 9.98], [3.99, 1.47, 3.6], [5.36, 4.45, 9.86], [1.86, 1.26, 6.17], [4.52, 1.46, 12.11], [10.91, 7.52, 3.97], [12.67, 3.09, 12.75], [5.09, 2.43, 7.25], [3.91, 13.39, 9.02], [12.31, 0.79, 6.09], [1.57, 1.66, 0.63], [2.12, 8.46, 13.78], [5.59, 8.34, 0.6], [11.12, 9.27, 0.83], [1.31, 5.24, 1.8], [13.57, 9.19, 9.58], [1.16, 11.8, 7.06], [5.78, 6.63, 6.02], [11.36, 11.22, 12.0], [2.46, 7.1, 10.49], [12.17, 0.05, 0.54], [13.77, 5.81, 4.73], [0.11, 11.29, 0.64], [12.43, 9.83, 6.21], [6.92, 0.22, 5.27], [3.24, 9.95, 9.28], [7.98, 1.38, 13.72]], "Si": [[1.77, 5.8, 3.78], [2.16, 13.06, 5.67], [13.2, 8.42, 7.61], [8.42, 8.04, 11.89], [5.17, 13.68, 4.11], [12.67, 10.25, 1.95], [1.5, 5.3, 9.91], [6.15, 9.24, 12.61], [13.72, 3.46, 10.97], [1.67, 8.53, 9.12], [10.97, 8.3, 5.96], [9.95, 10.7, 1.88], [0.18, 0.91, 4.87], [6.52, 3.24, 8.58], [3.9, 9.56, 0.28], [1.44, 9.83, 1.38], [4.43, 6.09, 4.45], [10.76, 12.9, 13.19]]}}, "density": {"method": "The volume that VASP's r²SCAN+rVV10 gave after the learned potential's quench.", "known_error": "It was about 4% under the measured density in 32 chalcogenide glasses and films.", "g_per_cm3": 2.48}, "thermal_conductivity": {"method": "Calculated by the harmonic theory of Allen and Feldman, in r²SCAN+rVV10 without spin, by our plane-wave PAW DFT code. That relaxed the cell's atoms again at its volume, to 0.003 eV/Å, and found its force constants by perturbation theory, at 300 eV and Γ. They were interpolated to 4×4×4 wavevectors, with the long-ranged forces of the Born charges. A mode's diffusivity sums its couplings to the others by the heat flux, and we gave that sum's delta function a Gaussian's standard deviation of 0.71 meV, which is four spacings of the lower half of the modes. The modes have Bose–Einstein statistics, and the structure is frozen at every temperature. Anharmonicity, the long free paths of sound waves, any electrons' heat and a film's interfaces are left out.", "known_error": "It usually reads low, and it failed its check on changes. For about 35 chalcogenide glasses and films at room temperature, it gave a median of about 0.75 of the measured value, and 0.6 to 1.15 for eight in ten. Most bulk selenides read about 0.7, as did Ge₂Sb₂Te₅, the best-measured film, while one laboratory's films and two Te-rich glasses mostly read high. It followed the changes among bulk Ge–Ga–Se glasses, but among like tellurides it did worse than assuming none. Other temperatures are unchecked, and many such glasses soften or crystallise below 600 K.", "at_300_k_w_per_m_k": 0.2, "along_x_y_and_z_at_300_k_w_per_m_k": [0.251, 0.186, 0.164], "by_temperature_w_per_m_k": {"100 K": 0.158, "150 K": 0.178, "200 K": 0.189, "250 K": 0.196, "300 K": 0.2, "400 K": 0.206, "500 K": 0.208, "600 K": 0.21}}, "dielectric_response": {"method": "Perturbation theory in r²SCAN+rVV10 by our DFT code, on one shifted k-point, with the ions' part from the harmonic modes at Γ. One soft mode can dominate that part in a cell.", "known_error": "These weren't checked against measurements, and defect levels in a quenched cell's gap can inflate them. In 99 chalcogenide cells the electronic constant was a median 6% above that of a method in VASP, and the static one 9%.", "electronic_dielectric_constant": 4.81, "static_dielectric_constant": 6.96, "mean_born_charges_e": {"Ge": 1.92, "S": -1.37, "Si": 2.42}}, "run_times": ["r²SCAN+rVV10 relaxation, perturbation theory with a field and Allen–Feldman sums in our DFT code (100 atoms): 527 s on 16 vCPUs (AMD EPYC)."]}